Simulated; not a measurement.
{"formula": "Ba2H3Br", "space_group": "P-3m1", "property": "electronic permittivity and Born charges", "method": {"name": "HSE06 perturbation theory, with the ions held, on the structure from r²SCAN", "program": "dft", "known_error": "In our tests of HSE06 on 19 crystals without moments, the electronic permittivity was typically 2% from the measured one, and at worst 35% too low."}, "notes": ["The indices and the reflectance, at normal incidence, hold well below the gap and above the vibrations, and the polarisability is by Clausius and Mossotti's relation. A single permittivity is a mean over directions, and the single index and the reflectance follow from the mean electronic permittivity. The principal indices are listed lowest first, and the birefringence is their spread.", "Tensors have x along a and y in the plane of a and b, and a Born tensor is that of the atom at its site's listed position, with a row for each direction of the field. An element's sites are numbered in the structure's order.", "The structure's stability wasn't tested in HSE06.", "The remaining notes are on the crystal's structure and ground state.", "The gap in r²SCAN is typically 20 to 30% too narrow, by our tests."], "values": {"electronic_permittivity": 3.87, "refractive_index": 1.97, "principal_refractive_indices": [1.909, 1.996, 1.996], "birefringence": 0.087, "reflectance_below_the_gap": 0.106, "electronic_polarisability_Å3_per_formula_unit": 15.3, "electronic_permittivity_tensor": [[3.99, 0, 0], [0, 3.99, 0], [0, 0, 3.64]], "born_charges_e": [{"site": "Ba", "mean": 2.32, "tensor": [[2.41, 0, 0], [0, 2.41, 0], [0, 0, 2.14]]}, {"site": "H1", "mean": -1.16, "tensor": [[-1.29, 0, 0], [0, -1.29, 0], [0, 0, -0.9]]}, {"site": "H2", "mean": -1.07, "tensor": [[-1.15, 0, 0], [0, -1.15, 0], [0, 0, -0.91]]}, {"site": "Br", "mean": -1.33, "tensor": [[-1.21, 0, 0], [0, -1.21, 0], [0, 0, -1.56]]}]}, "structure": {"cell": {"a": 4.457, "c": 7.623}, "sites": [["Ba", "2d", "1/3", "2/3", 0.1967], ["H", "1a", 0, 0, 0], ["H", "2d", "1/3", "2/3", 0.8481], ["Br", "1b", 0, 0, 0.5]], "relaxed_in": "r²SCAN", "starting_structure": "a measured one from the Crystallography Open Database"}, "ground_state": {"method": "r²SCAN", "program": "dft", "energy_above_hull_meV_per_atom": 0, "magnetic_order": "none"}, "run_times": {"this_property": ["HSE06 single point (6 atoms, 36 k-points): 7 s on 16 vCPUs (Intel Xeon).", "HSE06 DFPT permittivity and Born charges with their ground state (6 atoms, 36 k-points, further k-points of its own for the field's response): 22 s on 16 vCPUs (Intel Xeon).", "Together these used 7.7 vCPU-minutes."]}}